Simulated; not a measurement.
{"formula": "RbInMo2O8", "space_group": "Pnma", "property": "relaxed structure and formation energy", "method": {"name": "r²SCAN", "program": "dft", "known_error": "On oxides and halides in our tests, it missed measured formation enthalpies by 0.07 eV per atom and volumes by 1% on average. Its competing phases and elements may have used any of our builds. Put on one zero, their energies agreed within 0.13 meV per atom in nine of ten, but about one magnetic run in fifty ended in another state."}, "notes": ["The hull is built from a list of measured and predicted phases of these elements, in the same method. Most of those were relaxed by a learned potential and then loosely by DFT, which in a few left the potential's cell as it was.", "In our tests the cohesive energies of 22 transition metals missed by 0.4 eV per atom on average, and a compound carries its elements' errors in proportion.", "A label such as Mo1 counts that element's sites, in the structure's order.", "The formation energy is relative to bcc Rb, tetragonal In, bcc Mo and O₂ molecules.", "In a wide-gap oxide of Ti, V, Nb, Ta, Mo or W, the gap in r²SCAN is typically 0 to 15% below the measured edge of absorption, by our tests."], "structure": {"cell": {"a": 15.217, "b": 5.863, "c": 8.978}, "sites": [["Rb", "4c", 0.1236, 0.25, 0.0486], ["In", "4c", 0.3871, 0.25, 0.1889], ["Mo", "4c", 0.2163, 0.25, 0.4927], ["Mo", "4c", 0.4663, 0.25, 0.7871], ["O", "4c", 0.1348, 0.25, 0.3615], ["O", "4c", 0.3195, 0.25, 0.3968], ["O", "4c", 0.3651, 0.25, 0.7022], ["O", "4c", 0.4568, 0.25, 0.9828], ["O", "8d", 0.0266, 0.0068, 0.7788], ["O", "8d", 0.2028, 0.502, 0.602]], "relaxed_in": "r²SCAN", "before_relaxation": {"source": "a measured one from the Crystallography Open Database", "space_group": "Pnma", "cell": {"a": 15.1, "b": 5.858, "c": 8.89}, "sites": [["Rb", "4c", 0.1247, 0.25, 0.0431], ["In", "4c", 0.3893, 0.25, 0.192], ["Mo", "4c", 0.2155, 0.25, 0.494], ["Mo", "4c", 0.4656, 0.25, 0.7869], ["O", "4c", 0.1317, 0.25, 0.3559], ["O", "4c", 0.3196, 0.25, 0.4091], ["O", "4c", 0.3615, 0.25, 0.6917], ["O", "4c", 0.4683, 0.25, 0.9791], ["O", "8d", 0.0243, 0.0067, 0.7811], ["O", "8d", 0.1967, 0.5037, 0.6127]]}}, "values": {"formation_energy_eV_per_atom": -2.146, "energy_above_hull_meV_per_atom": 0, "cohesive_energy_eV_per_atom": 5.24, "band_gap_eV": 4.33, "gap_is_direct": true, "least_direct_gap_eV": 4.33, "density_g_per_cm3": 4.31, "volume_Å3_per_atom": 16.69, "magnetic_order": "none", "dimensions_of_bonding": 3, "is_polar": false, "nearest_neighbours_Å": {"Mo–O": 1.71, "In–O": 2.13, "Rb–O": 2.81}, "neighbours": {"Rb": "11 O at 2.81 to 3.35 Å", "In": "6 O (2 at 2.13, 2 at 2.14 and 2 at 2.15 Å) [InO₆ octahedron, angles 85 to 93°]", "Mo1 and Mo2": "4 O at 1.71 to 1.80 Å [MoO₄ tetrahedron, angles 105 to 112°]", "O1": "1 Mo at 1.71 Å and 1 Rb at 2.81 Å", "O2 and O5": "1 Mo at 1.79 to 1.80 Å, 1 In at 2.13 to 2.15 Å (Mo–O–In 138 to 148°) and 2 Rb at 3.15 to 3.35 Å", "O3": "1 Mo at 1.72 Å and 2 Rb at 3.24 Å", "O4": "1 Mo at 1.76 Å and 1 In at 2.13 Å (Mo–O–In 155°)", "O6": "1 Mo at 1.79 Å, 1 In at 2.14 Å (Mo–O–In 147°) and 1 Rb at 3.05 Å"}, "shortest_distances_of_other_pairs_Å": {"In–Mo": 3.69, "Rb–Mo": 3.84}, "lowest_mixture_of_other_formulas": [{"formula": "In2Mo3O12", "space_group": "P2_1/c", "share_of_atoms": 0.567, "formation_energy_eV_per_atom": -2.044, "structure_is_from": "the Materials Project"}, {"formula": "Rb5InMo4O16", "space_group": "P2/c", "share_of_atoms": 0.433, "formation_energy_eV_per_atom": -2.227, "structure_is_from": "the Materials Project"}], "energy_above_that_mixture_meV_per_atom": -23}, "measured": ["Measured at an unlisted temperature: a = 15.100 Å, b = 5.858 Å and c = 8.890 Å (Kristallografiya 17, 545, 1972; COD 1526668). The relaxed volume is 1.9% larger. In the measured cell, the relaxed fractional coordinates put every atom within 0.18 Å of its measured place.", "Measured: volume 16.38 Å³/atom (diffraction)."], "notes_on_the_results": {"notes": ["DFT reaches this structure both by itself and after a learned potential has taken the relaxation's first steps. No distortion of lower symmetry was looked for, except any that an order of spins or orbitals brings, so the crystal may be unstable against one.", "Through its 6 O, In shares corners with 6 Mo. Through its 4 O, each Mo shares corners with 3 In. That count leaves out Rb.", "Another structure of this formula, one from the Materials Project in space group P-3m1, lies 7 meV per atom above the crystal.", "The relaxed crystal is itself among the listed phases, one from the Materials Project, and the Materials Project or the COD lists a sample in its space group.", "No moments survive from a start with parallel spins.", "The band gap is direct, at the zone-boundary point k = (0, 0.5, 0). Here k is in the reciprocal axes of the conventional cell."]}, "run_times": {"relaxation_and_ground_state": ["The learned potential PET-MAD, first guess at the structure, which DFT may not use (48 atoms): 16 s on 4 vCPUs (AMD EPYC).", "r²SCAN single point, 3 runs (48 atoms): from 13 s (12 k-points, spin-polarised) to 19 s (60 k-points) on 16 vCPUs (AMD EPYC), summing to 49 s.", "r²SCAN relaxation, 2 runs (48 atoms): 15 s (8 k-points, 7 steps) and 17 s (12 k-points, 6 steps) on 16 vCPUs (AMD EPYC).", "r²SCAN single point with band energies, 3 runs (48 atoms, 12 k-points): from 9 s (bands at 5 k-points) to 23 s (bands at 38 k-points) on 16 vCPUs (AMD EPYC), summing to 45 s.", "Together these used 35 vCPU-minutes."]}}